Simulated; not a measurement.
{"material": "amorphous Hf₆₇Ti₂₇Zn₆ oxide", "nominal_atomic_percent": {"Hf": 22.79, "O": 65.99, "Ti": 9.18, "Zn": 2.04}, "how_its_cells_were_made": "The learned potential PET-MAD-S 1.6 cooled 6 melts of about 98 atoms (starting temperature 4200 to 4500 K) at 92 to 99 K/ps, with its pressure corrected to DFT's, to 45% of their starting temperature, and then to 300 K in a few ps. VASP, in r²SCAN+rVV10 without spin, then relaxed each glass's atoms and volume at 0 K. Springs kept the hot anions from pairing. So fast a quench leaves more disorder than a real glass has, and the composition may really crystallise or unmix.", "cell": "Number 5 of 6. One cell's values scatter about the glass's.", "atoms_in_the_cell": {"Hf": 23, "O": 66, "Ti": 9, "Zn": 2}, "structure": {"method": "A learned potential's quench, last relaxed in r²SCAN+rVV10 by our DFT code.", "cubic_cell_side_angstrom": 10.689, "positions_angstrom": {"Hf": [[8.37, 7.67, 7.86], [5.49, 7.64, 5.41], [2.7, 6.95, 0.71], [2.79, 1.68, 3.92], [0.53, 3.39, 6.42], [7.57, 0.04, 2.98], [1.75, 1.22, 9.48], [0.94, 5.51, 9.06], [8.16, 7.06, 3.01], [4.56, 4.97, 2.91], [1.5, 8.58, 8.2], [8.62, 4.85, 9.01], [9.18, 4.58, 1.36], [9.83, 8.93, 5.14], [9.82, 8.15, 0.19], [2.74, 5.92, 6.08], [4.93, 7.78, 8.83], [7.9, 4.71, 5.29], [0.79, 6.09, 3.43], [4.02, 4.35, 9.96], [9.77, 0.19, 7.95], [3.99, 10.43, 7.09], [1.68, 3.2, 1.33]], "O": [[1.85, 7.32, 4.8], [10.27, 4.55, 10.31], [1.18, 7.49, 10.05], [2.27, 9.32, 6.48], [2.7, 5.99, 2.49], [8.47, 5.06, 3.25], [8.65, 2.73, 1.21], [10.01, 6.72, 1.77], [1.45, 6.73, 7.46], [4.32, 6.96, 6.96], [10.33, 8.82, 7.14], [4.45, 7.78, 0.34], [7.92, 3.08, 8.58], [1.28, 4.85, 5.03], [5.61, 1.08, 6.58], [7.33, 1.23, 4.67], [9.49, 3.41, 5.39], [9.35, 0.89, 2.85], [0.67, 9.73, 4.13], [5.07, 3.55, 8.42], [3.24, 3.35, 2.72], [0.36, 1.76, 7.82], [4.82, 4.87, 0.92], [3.4, 9.18, 8.68], [4.1, 8.43, 4.19], [7.99, 8.05, 1.09], [5.55, 9.11, 7.06], [2.92, 10.32, 2.99], [2.38, 10.62, 0.24], [1.19, 1.95, 5.09], [9.29, 0.21, 5.85], [6.09, 6.86, 2.4], [5.07, 1.25, 3.43], [3.53, 0.11, 5.15], [7.93, 8.75, 6.22], [7.7, 0.25, 0.97], [2.93, 2.69, 10.38], [7.09, 6.61, 4.8], [9.05, 0.91, 9.74], [0.4, 4.35, 2.37], [1.7, 8.32, 1.83], [6.7, 3.39, 6.22], [8.34, 5.73, 7.01], [4.34, 5.88, 4.74], [6.17, 9.17, 9.98], [6.1, 3.9, 3.78], [2.29, 4.3, 7.48], [3.61, 6.23, 9.34], [10.39, 9.92, 0.95], [7.66, 0.37, 7.82], [3.96, 2.87, 5.28], [5.83, 9.66, 2.08], [8.74, 9.13, 9.32], [0.44, 2.0, 0.16], [6.01, 1.23, 9.51], [9.87, 7.03, 4.41], [10.39, 4.49, 7.86], [1.44, 1.47, 2.4], [2.08, 4.99, 0.07], [9.72, 6.76, 9.14], [3.14, 1.29, 8.0], [8.48, 9.06, 3.55], [6.74, 6.92, 8.68], [7.84, 5.27, 0.1], [0.67, 10.2, 9.03], [6.19, 9.68, 4.63]], "Ti": [[6.11, 8.17, 1.07], [6.44, 2.29, 8.06], [2.33, 9.14, 4.62], [5.76, 2.47, 4.86], [7.18, 10.57, 6.08], [1.47, 10.18, 1.66], [4.71, 10.12, 3.49], [9.48, 1.21, 0.84], [7.28, 10.65, 9.86]], "Zn": [[9.96, 1.62, 4.49], [3.68, 2.95, 7.17]]}}, "density": {"method": "The volume that VASP's r²SCAN+rVV10 gave after the learned potential's quench.", "known_error": "It was 4% from the measured density (root mean square) in 45 oxide glasses and dense films.", "g_per_cm3": 7.78}, "thermal_conductivity": {"method": "Calculated by the harmonic theory of Allen and Feldman, in r²SCAN+rVV10 without spin, by our plane-wave PAW DFT code. That relaxed the cell's atoms again at its volume, to 0.003 eV/Å, and found its force constants by perturbation theory, at 500 eV and Γ. They were interpolated to 4×4×4 wavevectors, with the long-ranged forces of the Born charges. A mode's diffusivity sums its couplings to the others by the heat flux, and we gave that sum's delta function a Gaussian's standard deviation of 1.2 meV, which is four spacings of the lower half of the modes. The modes have Bose–Einstein statistics, and the structure is frozen at every temperature. Anharmonicity, the long free paths of sound waves, any electrons' heat and a film's interfaces are left out.", "known_error": "It usually reads low, and it failed its check on films. For about 55 bulk oxide glasses at room temperature, it gave a median 0.8 of the measured value, and 0.65 to 1.1 for eight in ten. About a quarter of those were measured as diffusivities, which we multiplied by our own heat capacities. For 19 oxide and nitride films the median was 0.8 too, but that range was 0.5 to 1.6, and it predicted the changes between one laboratory's films no better than assuming none. In–Zn and In–Ga–Zn oxides read 0.45 to 0.75, and no oxide of Hf or Zr could be checked. Other temperatures are nearly unchecked, and the cold values can be much lower still, as Si₃N₄'s was at 100 K.", "at_300_k_w_per_m_k": 0.845, "along_x_y_and_z_at_300_k_w_per_m_k": [0.803, 0.812, 0.92], "by_temperature_w_per_m_k": {"100 K": 0.391, "150 K": 0.554, "200 K": 0.682, "250 K": 0.776, "300 K": 0.845, "400 K": 0.932, "500 K": 0.981, "600 K": 1.01}}, "dielectric_response": {"method": "Perturbation theory in r²SCAN+rVV10 by our DFT code, on a shifted 2×2×2 mesh, with the ions' part from the harmonic modes at Γ. One soft mode can dominate that part in a cell.", "known_error": "These weren't themselves checked against measurements. In 356 oxide cells both constants were a median 2% above those of a method in VASP, whose static constant erred by about 25% against measured oxides. That one was 1.6 to 1.8 times too high for five of nine films with much La or Zr, and only 0.4 to 0.6 of the four highest measured constants, those of Nb₂O₅, SrTa₂O₆, LaLuO₃ and a bismuth borate.", "electronic_dielectric_constant": 4.6, "static_dielectric_constant": 22.5, "mean_born_charges_e": {"Hf": 5.12, "O": -2.53, "Ti": 4.98, "Zn": 2.29}}, "run_times": ["r²SCAN+rVV10 relaxation, perturbation theory with a field and Allen–Feldman sums in our DFT code (100 atoms): 766 s on 16 vCPUs (AMD EPYC)."]}